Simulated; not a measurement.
{"formula": "GaF3", "space_group": "R-3c", "property": "the gap and the moments in a hybrid functional", "method": {"name": "a hybrid functional, starting from the crystal as relaxed in r²SCAN", "program": "dft", "settings": {"hybrid": "PBE0"}, "run_in": "PBE0", "as_run": ["The DFT code calculated the crystal as relaxed in r²SCAN, with no atom moved, in PBE0, which has 25% exact exchange at every range, with the rest of exchange and correlation from PBE."], "in_general": "Bands and any moments are made self-consistent in the hybrid from the ground state's magnetic order, with atoms held and without spin–orbit coupling. The less a crystal screens, the more exact exchange it needs. In our tests against 125 nonmagnetic solids' measured gaps, HSE06 was mostly nearer where PBE0 gave under 5 eV, which averaged 0.5 too wide. PBE0 was nearer above. Beyond 6.5 eV both fell short. The DFT code gives the levels and the moments, and our own scripts find the band edges among them."}, "notes": ["The DFT code calculated the crystal as relaxed in r²SCAN, with no atom moved, in PBE0, which has 25% exact exchange at every range, with the rest of exchange and correlation from PBE."], "values": {"band_gap_by_PBE0_in_eV": 8.51}, "structure": {"cell": {"a": 4.937, "c": 13.103}, "sites": [["Ga", "6b", 0, 0, 0], ["F", "18e", 0.3807, 0, 0.25]], "relaxed_in": "r²SCAN", "starting_structure": "a measured one from the Crystallography Open Database"}, "notes_on_the_results": {"notes": ["Band gap (PBE0): 8.51 eV, indirect, from a point near k = (0.11, 0.11, 0) to Γ. At their nearest, the two edges' k-points lie 0.28 Å⁻¹ apart. The least direct gap is 8.53 eV, at Γ. r²SCAN's own gap is 6.22 eV, and its least direct gap is 6.24 eV. Here k is in the reciprocal axes of the conventional cell."]}, "run_times": {"this_calculation": ["PBE0 single point with band energies (8 atoms, 4×4×4 k-mesh, bands at 2 k-points): 12 s on 16 vCPUs (AMD EPYC)."]}}